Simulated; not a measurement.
{"formula": "ScMg2Rh", "space_group": "Cmcm", "property": "plasma frequency and Fermi velocity", "method": {"name": "r²SCAN", "program": "The DFT code and BoltzTraP2 26.3.1", "known_error": "In our tests on 28 metals, its plasma frequencies missed the measured ones by 13% in the median and were mostly too high, most of all in the magnets Fe and FeSn, at 1.7 and 2.6 times the measured."}, "notes": ["BoltzTraP2 interpolated the bands from 599 irreducible k-points. The sums over the Fermi surface are at 300 K, without spin–orbit coupling. The plasma frequency is Drude's, unscreened. All electrons are taken to have one mean free path λ, which isn't calculated. Correlations that make electrons heavier are left out."], "values": {"plasma_frequency_eV": 4.12, "rms_fermi_velocity_1e5_m_per_s": 4.79, "resistivity_times_mean_free_path_1e-16_ohm_m2": 14.7, "lowest_plasma_frequency_eV": 3.86, "highest_plasma_frequency_eV": 4.26, "resistivity_times_mean_free_path_along_best_axis_1e-16_ohm_m2": 13.6, "resistivity_times_mean_free_path_along_worst_axis_1e-16_ohm_m2": 16.7}, "structure": {"cell": {"a": 3.911, "b": 9.452, "c": 8.493}, "sites": [["Sc", "4c", 0, 0.0627, 0.25], ["Mg", "8f", 0, 0.3506, 0.0582], ["Rh", "4c", 0, 0.7518, 0.25]], "relaxed_in": "r²SCAN", "starting_structure": "a calculated one from the Alexandria database"}, "ground_state": {"method": "r²SCAN", "program": "dft", "energy_above_hull_meV_per_atom": 99, "magnetic_order": "none"}, "notes_on_the_results": {"notes": ["The plasma frequency is 4.26 eV along c, 4.23 along a and 3.86 along b, with a root mean square of 4.12. On their own k-mesh, these sums have 0.56 states per eV and atom at the Fermi level.", "The resistivity times λ is 13.6 × 10⁻¹⁶ Ω m² along a, 14.3 along c and 16.7 along b, with a harmonic mean of 14.7."]}, "run_times": {"this_property": ["r²SCAN single point with band energies (8 atoms, 320 k-points, bands at 96 k-points): 22 s on 4 vCPUs (Intel Xeon).", "r²SCAN single point with band energies, 4 runs (8 atoms, 320 k-points): from 9 s (bands at 238 k-points) to 24 s (bands at 320 k-points) on 16 vCPUs (Intel Xeon), summing to 66 s.", "BoltzTraP2, band interpolation and Boltzmann transport, 3 runs (8 atoms, 6 bands): from 5 s (96 irreducible k-points) to 5 s (599 irreducible k-points) on 4 vCPUs (AMD EPYC), summing to 15 s.", "Together these used 20 vCPU-minutes."]}}